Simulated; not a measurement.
{"formula": "MgSO4", "space_group": "Pnma", "property": "point defect", "of": {"defect": "Al on Mg's site"}, "method": {"name": "HSE06 supercell at one k-point, with the atoms held where r²SCAN left them after a search in PBEsol, and corrected for its size", "program": "VASP 6.6.1, with our DFT code for the band gap and the permittivities, and pydefect 0.10.1 for the correction"}, "notes": ["Charges from +1 to −1 were calculated, in a supercell of 96 atoms whose images lie 10.9 Å apart. There, at one mean-value k-point, away from Γ, VASP relaxed eleven defect structures with PBEsol, and then, with r²SCAN, the best at each charge that the defect held. A relaxation stops, often at its first step in the second functional, once it is predicted to gain under 4 meV more in the first or 8 meV in the second, and that gain is counted. One that runs out of steps may have up to 50 meV left. The size correction (after Kumagai and Oba) uses a static permittivity of 6.6 to 9.5 by axis.", "Only the nearest neighbours are listed, so longer bonds may be left out.", "The remaining notes are on the crystal's structure and ground state.", "The gap in r²SCAN is typically 20 to 30% too narrow, by our tests."], "caution": "Some of these results are doubtful; see the notes after them.", "structure": {"cell": {"a": 8.611, "b": 6.66, "c": 4.756}, "sites": [["Mg", "4a", 0, 0, 0], ["S", "4c", 0.1788, 0.25, 0.476], ["O", "4c", 0.1244, 0.25, 0.7728], ["O", "4c", 0.3529, 0.25, 0.4613], ["O", "8d", 0.1249, 0.0674, 0.3367]], "relaxed_in": "r²SCAN", "starting_structure": "a measured one from the Crystallography Open Database"}, "values": {"host_band_gap_eV": 7.84, "stable_charges": null, "transition_levels": [{"charges": "+1/-1", "above_valence_band_eV": null, "below_conduction_band_eV": null}]}, "ground_state": {"method": "r²SCAN", "program": "our DFT code", "energy_above_hull_meV_per_atom": 5, "magnetic_order": "none"}, "notes_on_the_results": {"notes": ["VASP then ran HSE06 on three of the defect's structures and on the perfect cell, with the atoms held. Those are the states that were stable in r²SCAN or might become so, and the hybrid hasn't tested any other charge. The valence-band top is the perfect cell's highest level, moved by r²SCAN's step from its k-point to the true top, and the gap of 7.8 eV is HSE06's by our DFT code.", "The study in r²SCAN has these doubts. At a charge of −1, but for the move of the conduction-band bottom to HSE06's, electrons are bound hardly more deeply than in the perfect crystal, if at all, and may lie on the host. So that charge isn't counted. Whether a charge more negative than +1 is stable isn't known, since that turns on an energy that this method can't give. The hybrid ran only on its structures, so a level beside a charge of −1 isn't settled here either.", "As the Fermi level rises through the gap, the defect's charge seems to go from +1 to −1. (+1/−1) isn't settled, and came out 6.62 eV above the valence-band top and 1.23 eV below the conduction-band bottom. It takes more than one electron at once (negative U), and there the charge 0 lies 0.36 eV higher.", "Counting from the valence-band top, the study from r²SCAN's energies, in the same gap, has (+1/−1) at 6.82 eV. Not all of that study's levels are settled.", "At a charge of +1, it has 6 O at 1.84 to 2.06 Å, where Mg had 6 O at 1.98 to 2.26 Å. At a charge of −1, it has 5 O at 2.16 to 2.55 Å, where Mg had 6 O at 1.98 to 2.26 Å (of which 1 O is now 2.64 Å away).", "HSE06 often makes so wide a gap too narrow, by a few tenths of an eV or, in the widest, by over 2 eV, so levels may lie further from one edge or both than is given, and one just inside the true gap may be missed.", "The remaining notes are on the crystal's structure and ground state.", "The crystal lies 5 meV per atom above another structure of this formula, a measured one (COD 2300128) in space group Cmcm."], "on_the_method": {"known_error": "Twenty donors' levels were 0.13 eV from measured ones on average, but the eight deeper than 0.1 eV were 0.3 off and the worst 1.2."}}, "run_times": {"this_property": ["Our DFT code, r²SCAN single point (24 atoms, 36 k-points): 7 s on 4 vCPUs (Intel Xeon).", "Our DFT code, HSE06 single point with band energies (24 atoms, 24 k-points, bands at 2 k-points): 49 s on 16 vCPUs (Intel Xeon).", "Our DFT code, r²SCAN single point with band energies (24 atoms, 90 k-points, bands at 4 k-points): 18 s on 4 vCPUs (Intel Xeon).", "Our DFT code, r²SCAN DFPT Γ-point phonons, permittivity and Born charges with their ground state (24 atoms, 36 k-points, further k-points of its own for the field's response): 1.9 min on 4 vCPUs (Intel Xeon 6975P-C).", "pydefect, finite-size charge corrections, 12 runs: 2 to 3 s each on 4 vCPUs (AMD EPYC), summing to 34 s.", "Its runs, timed or not, include those on the perfect crystal, and the semilocal search for the defect's structures."]}}